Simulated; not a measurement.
{"formula": "Ra2MnGe2O7", "space_group": "P-42_1m", "property": "relaxed structure and formation energy", "method": {"name": "r²SCAN+U (U = 1.7 eV on Mn)", "program": "dft", "known_error": "On oxides and halides with a U in our tests, it missed measured formation enthalpies by 0.03 eV per atom and volumes by 1% on average."}, "notes": ["DFT took every step of the relaxation. No distortion of lower symmetry was looked for, except any that an order of spins or orbitals brings, so the crystal may be unstable against one.", "The values with spin–orbit coupling rest on a further run, with no atom moved and the spins started along c. All the others leave it out.", "The hull is built from a list of measured and predicted phases of these elements, in the same method. Most of those were relaxed by a learned potential and then loosely by DFT, which in a few left the potential's cell as it was.", "The energies of the metals with a U, and of O₂, F₂ and Cl₂, each have a shift that is fitted to measured formation enthalpies.", "A label such as O1 counts that element's sites, in the structure's order.", "The formation energy is relative to bcc Ra, Mn's fitted energy, diamond Ge and O₂'s fitted energy.", "Our list of phases has no other structure of this formula, so none was compared.", "Nearly all the compounds of Ra from which the hull is built are copies of like elements' compounds, so a missing competing phase is likelier than usual.", "Radium has no stable isotope, so this crystal is radioactive.", "In our tests on oxides of divalent Mn or Ni, the gap in r²SCAN with a U was mostly too narrow, by up to 1.8 eV.", "r²SCAN+U can choose the wrong magnetic order, or give one to a crystal that really has none."], "values": {"formation_energy_eV_per_atom": -2.458, "energy_above_hull_meV_per_atom": 0, "band_gap_eV": 2.37, "gap_is_direct": false, "least_direct_gap_eV": 2.41, "density_g_per_cm3": 6.03, "volume_Å3_per_atom": 17.53, "magnetic_order": "antiferromagnetic", "kind_of_order_is_decided_in_this_method": true, "net_moment_μB_per_formula_unit": 0.0, "formation_energy_with_spin_orbit_eV_per_atom": -2.457, "band_gap_with_spin_orbit_eV": 2.37, "dimensions_of_bonding": 3, "is_polar": false, "nearest_neighbours_Å": {"Ge–O": 1.73, "Mn–O": 2.06, "Ra–O": 2.76}, "neighbours": {"Ra": "8 O at 2.76 to 3.05 Å", "Mn": "4 O at 2.06 Å [MnO₄ tetrahedron, angles 105 to 119°]", "Ge": "4 O (1 at 1.73, 2 at 1.76 and 1 at 1.80 Å) [GeO₄ tetrahedron, angles 101 to 117°]", "O1": "2 Ge at 1.80 Å (139° apart) and 2 Ra at 2.85 Å", "O2": "1 Ge at 1.73 Å and 3 Ra (1 at 2.76 and 2 at 2.93 Å)", "O3": "1 Ge at 1.76 Å, 1 Mn at 2.06 Å (Ge–O–Mn 122°) and 2 Ra at 2.83 and 3.05 Å"}, "shortest_distances_of_other_pairs_Å": {"Mn–Ge": 3.35, "Ge–Ge": 3.37, "Ra–Ge": 3.5}, "lowest_mixture_of_other_formulas": [{"formula": "RaGeO3", "space_group": "C2/c", "share_of_atoms": 0.833, "formation_energy_eV_per_atom": -2.526, "structure_is_by_analogy": true}, {"formula": "MnO", "space_group": "Fm-3m", "share_of_atoms": 0.167, "formation_energy_eV_per_atom": -1.97, "structure_is_from": "the Materials Project"}], "energy_above_that_mixture_meV_per_atom": -25}, "structure": {"cell": {"a": 8.624, "c": 5.659}, "sites": [["Ra", "4e", 0.1654, 0.6654, 0.4916], ["Mn", "2a", 0, 0, 0], ["Ge", "4e", 0.3619, 0.8619, 0.0402], ["O", "2c", 0, 0.5, 0.8476], ["O", "4e", 0.3617, 0.8617, 0.7352], ["O", "8f", 0.0775, 0.1911, 0.8164]], "relaxed_in": "r²SCAN+U (U = 1.7 eV on Mn)", "before_relaxation": {"source": "a guess, made by putting other elements into another crystal's structure, with its cell estimated from like compounds, by learned potentials and a fit to DFT's volumes", "space_group": "P-42_1m", "cell": {"a": 8.733, "c": 5.55}, "sites": [["Ra", "4e", 0.1649, 0.6649, 0.4932], ["Mn", "2a", 0, 0, 0], ["Ge", "4e", 0.3605, 0.8605, 0.0422], ["O", "2c", 0, 0.5, 0.84], ["O", "4e", 0.3632, 0.8632, 0.7301], ["O", "8f", 0.0786, 0.1877, 0.809]]}}, "notes_on_the_results": {"notes": ["Through its 8 O, Ra shares a face with 1 Ra, edges with 4 Ra and 3 Ge, and corners with 4 Mn and 3 Ge. Through its 4 O, Mn shares corners with 8 Ra and 4 Ge. Through its 4 O, Ge shares edges with 3 Ra, and corners with 3 Ra, 2 Mn and 1 Ge (Ge–O–Ge 139°).", "The relaxed crystal is itself among the listed phases, one built by analogy with a form of Ba₂MnGe₂O₇.", "Occupations of the d shells' natural orbitals, out of 1 for each spin, with U = 1.7 eV on Mn: Mn, majority 1.00, 0.99 × 4 and minority 0.09, 0.06 × 2, 0.04, 0.03.", "The band gap is indirect, from M to Γ. The least direct gap lies at Γ."]}, "run_times": {"relaxation_and_ground_state": ["r²SCAN+U single point, 5 runs (spin-polarised): from 33 s (24 atoms, 16 k-points, light settings) to 95 s (24 atoms, 24 k-points) on 4 vCPUs (Intel Xeon), summing to 5.3 min.", "r²SCAN+U single point, 4 runs (spin-polarised): from 35 s (48 atoms, 8 k-points, light settings) to 3.1 min (24 atoms, 90 k-points) on 16 vCPUs (Intel Xeon), summing to 5.3 min.", "r²SCAN+U relaxation (24 atoms, 24 k-points, spin-polarised, 10 steps): 3.6 min on 16 vCPUs (Intel Xeon).", "r²SCAN+U single point with band energies, 3 runs (24 atoms, spin-polarised): from 28 s (16 k-points, bands at 9 k-points) to 74 s (90 k-points, bands at 6 k-points) on 16 vCPUs (Intel Xeon), summing to 2.9 min.", "r²SCAN+U+SOC single point with band energies (24 atoms, 16 k-points, bands at 9 k-points): 73 s on 16 vCPUs (AMD EPYC).", "Together these used 3.8 vCPU-hours."]}}